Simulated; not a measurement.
{"formula": "Ni4PdSe8", "space_group": "C2/m", "property": "Bader charges", "method": {"name": "r²SCAN, with Bader's analysis of the density", "program": "our DFT code", "known_error": "In our tests on over 100 crystals, our DFT code's and VASP's mean charges of an element differed by 0.01 e in the median, and by about 0.3 e at most, in perchlorates, where our DFT code's match a calculation with all the electrons."}, "notes": ["A Bader charge is not an oxidation state: in a salt it's usually smaller, and in an alloy it also counts how the atoms share the space.", "Our own script averages the atoms' charges, and gives any maximum of the density on a bond between two like atoms of a non-metal or metalloid to those atoms.", "Electrons between the atoms, as in an electride, count as an atom's unless the density has a maximum there."], "structure": {"cell": {"a": 11.122, "b": 7.123, "c": 8.254, "beta": 131.43}, "sites": [["Ni", "4g", 0, 0.2611, 0], ["Ni", "4i", 0.2595, 0, 0.5075], ["Pd", "2c", 0, 0, 0.5], ["Se", "4i", 0.0221, 0, 0.8338], ["Se", "4i", 0.4691, 0, 0.1694], ["Se", "8j", 0.222, 0.2518, 0.6712]], "relaxed_in": "r²SCAN", "starting_structure": "a calculated one from the Alexandria database"}, "values": {"mean_charges_e": {"Ni": 0.5, "Pd": 0.22, "Se": -0.28}, "mean_basin_volumes_Å3": {"Ni": 10.5, "Pd": 16.4, "Se": 23.4}}, "ground_state": {"method": "r²SCAN", "program": "our DFT code", "energy_above_hull_meV_per_atom": 26, "magnetic_order": "none"}, "run_times": {"this_property": ["Our DFT code, r²SCAN single point with Bader charges (13 atoms, 360 k-points): 34 s on 16 vCPUs (Intel Xeon)."]}}